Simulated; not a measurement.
{"material": "amorphous Ge₁₀Te₉₀", "nominal_atomic_percent": {"Ge": 10.0, "Te": 90.0}, "how_its_cells_were_made": "A learned potential (a NEP) cooled 6 melts of about 100 atoms (starting temperature 1200 K) at 0.7 K/ps, under 0.3 GPa, and another, PET-MAD, annealed them. VASP, in r²SCAN+rVV10 without spin, then relaxed each glass's atoms and volume at 0 K. The melts were cooled under a load, which was chosen to bring six trial glasses near their measured densities. So fast a quench leaves more disorder than a real glass has, and the composition may really crystallise or unmix.", "cell": "Number 2 of 6. One cell's values scatter about the glass's.", "atoms_in_the_cell": {"Ge": 10, "Te": 90}, "structure": {"method": "A learned potential's quench, last relaxed in r²SCAN+rVV10 by our DFT code.", "cubic_cell_side_angstrom": 15.309, "positions_angstrom": {"Ge": [[0.9, 8.54, 11.54], [14.44, 10.76, 8.72], [14.83, 3.23, 14.03], [3.62, 14.74, 12.81], [0.44, 1.3, 12.72], [6.46, 11.47, 2.39], [10.09, 12.74, 13.45], [2.6, 6.64, 5.35], [3.39, 14.94, 0.02], [4.39, 11.92, 10.89]], "Te": [[9.19, 14.12, 0.2], [6.57, 5.84, 0.85], [2.26, 5.53, 1.68], [3.92, 1.66, 7.22], [6.91, 8.89, 2.62], [14.95, 0.79, 6.77], [10.3, 6.06, 4.29], [6.33, 1.86, 13.68], [0.22, 14.33, 13.9], [6.44, 7.08, 6.2], [14.44, 10.1, 12.73], [2.52, 8.33, 1.76], [2.55, 12.64, 0.99], [12.32, 6.4, 12.89], [11.06, 13.33, 7.09], [4.51, 13.23, 6.98], [11.77, 0.04, 0.17], [3.83, 4.65, 4.16], [7.78, 12.23, 4.53], [8.87, 1.56, 7.17], [14.95, 13.91, 2.65], [0.09, 6.0, 11.15], [2.6, 0.68, 3.86], [14.63, 10.28, 1.82], [5.52, 5.19, 9.94], [6.1, 5.84, 12.6], [9.3, 9.05, 4.64], [0.98, 5.37, 13.79], [1.97, 12.95, 11.89], [2.23, 5.61, 7.81], [14.37, 13.23, 9.6], [2.23, 1.68, 1.26], [2.87, 8.77, 13.27], [15.03, 6.97, 8.02], [11.99, 1.22, 7.32], [7.21, 3.08, 3.92], [1.34, 10.61, 5.18], [6.51, 12.44, 15.15], [13.25, 12.62, 0.77], [11.87, 3.81, 1.25], [11.37, 10.58, 14.2], [10.53, 5.12, 8.92], [7.58, 2.35, 9.71], [5.67, 0.42, 9.08], [1.12, 2.65, 5.14], [5.99, 13.77, 12.08], [14.06, 5.34, 5.93], [9.52, 10.0, 0.94], [9.03, 2.28, 13.56], [1.39, 1.41, 9.03], [8.78, 6.21, 11.99], [4.22, 8.65, 5.56], [12.86, 3.79, 8.29], [3.79, 7.37, 9.43], [11.7, 3.51, 4.02], [0.34, 7.17, 4.19], [8.22, 3.7, 1.42], [9.15, 0.87, 3.97], [13.98, 10.51, 6.11], [4.93, 8.79, 0.48], [9.03, 4.85, 6.61], [12.48, 3.63, 12.89], [10.1, 6.71, 14.55], [6.72, 14.81, 4.1], [9.8, 0.75, 11.35], [5.57, 11.27, 8.6], [2.9, 1.83, 11.91], [14.26, 1.17, 10.6], [1.55, 9.86, 9.36], [12.74, 9.03, 9.76], [8.84, 9.34, 11.02], [14.1, 8.51, 15.04], [12.85, 0.1, 3.66], [14.5, 2.64, 1.25], [11.46, 8.86, 7.27], [11.82, 9.53, 3.16], [4.09, 12.34, 3.26], [12.02, 6.94, 1.9], [7.54, 9.95, 14.22], [1.8, 12.79, 6.9], [8.81, 9.13, 8.29], [5.25, 4.42, 6.72], [4.18, 4.81, 15.07], [11.63, 12.82, 10.08], [10.79, 13.55, 4.15], [8.43, 14.13, 7.72], [11.94, 14.49, 12.64], [5.04, 9.42, 11.7], [8.73, 12.31, 11.19], [5.89, 0.29, 0.75]]}}, "density": {"method": "The volume that VASP's r²SCAN+rVV10 gave after the learned potential's quench.", "known_error": "It was about 4% under the measured density in 32 chalcogenide glasses and films.", "g_per_cm3": 5.65}, "thermal_conductivity": {"method": "Calculated by the harmonic theory of Allen and Feldman, in r²SCAN+rVV10 without spin, by our plane-wave PAW DFT code. That relaxed the cell's atoms again at its volume, to 0.003 eV/Å, and found its force constants by perturbation theory, at 300 eV and Γ. They were interpolated to 4×4×4 wavevectors. The long-ranged forces of the Born charges are left out in this cell, where the filled and empty levels at that k-point, which may be a defect's, lie within 0.5 eV, and the levels there are smeared by 0.05 eV. A mode's diffusivity sums its couplings to the others by the heat flux, and we gave that sum's delta function a Gaussian's standard deviation of 0.25 meV, which is four spacings of the lower half of the modes. The modes have Bose–Einstein statistics, and the structure is frozen at every temperature. Anharmonicity, the long free paths of sound waves, any electrons' heat and a film's interfaces are left out.", "known_error": "It usually reads low, and it failed its check on changes. For about 35 chalcogenide glasses and films at room temperature, it gave a median of about 0.75 of the measured value, and 0.6 to 1.15 for eight in ten. Most bulk selenides read about 0.7, as did Ge₂Sb₂Te₅, the best-measured film, while one laboratory's films and two Te-rich glasses mostly read high. It followed the changes among bulk Ge–Ga–Se glasses, but among like tellurides it did worse than assuming none. Other temperatures are unchecked, and many such glasses soften or crystallise below 600 K.", "at_300_k_w_per_m_k": 0.133, "along_x_y_and_z_at_300_k_w_per_m_k": [0.145, 0.117, 0.138], "by_temperature_w_per_m_k": {"100 K": 0.127, "150 K": 0.131, "200 K": 0.132, "250 K": 0.133, "300 K": 0.133, "400 K": 0.134, "500 K": 0.134, "600 K": 0.134}}, "run_times": ["r²SCAN+rVV10 relaxation, perturbation theory and Allen–Feldman sums in our DFT code (100 atoms): 3,797 s on 16 vCPUs (AMD EPYC)."]}